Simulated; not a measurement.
{"formula": "Mn3Ni12Sb", "space_group": "P4/mmm", "property": "Mössbauer parameters", "of": {"nucleus": "121Sb"}, "method": {"name": "r²SCAN", "program": "dft", "known_error": "In our tests its isomer shifts missed 16 measured ones by 0.5 mm/s on average, and its quadrupole couplings missed 83 measured ones of various elements, three of them Sb's, by 10% in the median."}, "notes": ["The parameters are for atoms at rest. Velocities are for the γ ray of 37.13 keV. The coupling is eQVzz, for the ground level's tabulated quadrupole moment Q of −543 mb (Stone, IAEA, INDC(NDS)-0833, 2021).", "The hyperfine field rests on the calculated magnetic order, leaves out its orbital and dipolar parts, and isn't given as a value. At Sb in Pd₂MnSb it was 15% too large (Phys. Rev. C 13, OSTI 7362589).", "The isomer shift is against InSb, from the density at the nucleus by a straight line that is fitted to the measured shifts of 16 sites. In our tests that line put InSb itself at +0.47 mm/s, and not at zero. How well it ranks similar crystals hasn't been tested.", "Spin–orbit coupling is left out, which can move the gradients at and beside Sb. In our tests it moved some heavy elements' by next to nothing, and Bi's in Bi₂Se₃ by over half.", "The gradients are those of the magnetic state, whose order, uneven filling of the orbitals or slight distortion can give a site a gradient or an asymmetry that the structure's symmetry forbids.", "The remaining notes are on the crystal's structure and ground state.", "r²SCAN can give a metal moments that are too large, or that the real one lacks, and can choose the wrong order."], "structure": {"cell": {"a": 3.601, "c": 14.252}, "sites": [["Mn", "1a", 0, 0, 0], ["Mn", "2g", 0, 0, 0.2434], ["Ni", "1c", 0.5, 0.5, 0], ["Ni", "1d", 0.5, 0.5, 0.5], ["Ni", "2h", 0.5, 0.5, 0.246], ["Ni", "4i", 0, 0.5, 0.1224], ["Ni", "4i", 0, 0.5, 0.367], ["Sb", "1b", 0, 0, 0.5]], "relaxed_in": "r²SCAN", "starting_structure": "a calculated one from the Alexandria database"}, "values": {"sites": {"Sb": {"isomer_shift_mm_per_s": 2.96, "quadrupole_coupling_mm_per_s": -1.72, "Vzz_1e21_V_per_m2": 3.93, "asymmetry": 0, "Vzz_axis": "along c", "contact_hyperfine_field_T": null}}}, "ground_state": {"method": "r²SCAN", "program": "dft", "energy_above_hull_meV_per_atom": 12, "magnetic_order": "ferromagnetic"}, "notes_on_the_results": {"notes": ["At Sb the calculation gives a contact hyperfine field of +5.5 T, counted as positive along the crystal's net spin moment.", "By Löwdin's projections, Sb's valence shell holds 1.62 s and 3.68 p electrons, of which the p orbital along the axis of Vzz holds 1.23 electrons, and the two across it 1.22 each on average. These counts move charge from anions to cations, so they compare only between sites with like neighbours, and to about 0.03 electron. In our tests an imbalance of under 0.2 electron followed the gradient poorly. In a few test crystals an s electron was worth about −19 mm/s of shift, and a p electron +1."]}, "run_times": {"this_property": ["r²SCAN single point with electric field gradients, 2 runs (16 atoms, spin-polarised): 43 s (484 k-points) and 95 s (972 k-points) on 16 vCPUs (AMD EPYC).", "r²SCAN single point (16 atoms, 1,296 k-points, spin-polarised): 2.0 min on 16 vCPUs (AMD EPYC).", "Together these used 69 vCPU-minutes."]}}